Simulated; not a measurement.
{"conductor": "RhSi (MnP type)", "space_group": "Pnma (62)", "shape": "a free-standing wire along [010]", "atoms_in_the_bare_cut's_repeat": "Rh3Si3", "nominal_diameter_nm_at_r²SCAN's_lattice": 0.58, "series": ["The wires of RhSi (MnP type) along [010]"], "about": "The ballistic conductance counts the channels that are open along the current, with the atoms at rest. It's the most that this perfect periodic structure could pass, with ideal contacts, and isn't a resistivity: a real line conducts far less once it's longer than a mean free path, and roughness can scatter its surface's states most.", "method": "Plane-wave PAW DFT in VASP, in r²SCAN, PBEsol, RPBE and PBEsol+SOC, at 450 eV, with the datasets Si and Rh_pv, about 11 Å of vacuum and no dipole correction. The structure is r²SCAN's, and in PBEsol and RPBE it's scaled evenly to that method's own bulk volume, without being relaxed again. PBEsol+SOC adds spin–orbit coupling to PBEsol's converged potential, without further self-consistency. The self-consistent run, which gives the work function, has a Gaussian smearing of 0.06 eV, and k-points that span 60 Å or more. In its fixed potential we took the bands and their slopes at 98 k-points in r²SCAN, on a mesh that is 8 times as fine near the Fermi level. Our own script then continued each level linearly across its cell of that mesh, found the chemical potential at 300 K, and averaged the number of open channels over the electrons' energies. The bulk's values are calculated likewise, along the same direction. The nominal diameter and cross-section are those of a cylinder that holds the conductor's atoms at the bulk's mean volume for an atom. The excess energy is at 0 K, over as much of the bulk crystal as its atoms make. 1 fΩ m² is 10⁻¹⁵ Ω m², and one quantum is 77.5 µS.", "structure_found_by": "Of the round cuts of about this diameter through the crystal, we took the one that breaks the fewest bonds for its girth and keeps near the formula, by a count of bonds and not by DFT. It keeps r²SCAN's bulk lattice along its axis, in the shortest repeat. PBEsol relaxed all its atoms, both as cut and from a shaken start with no symmetry. The shaken one ended no lower, to within 4 meV, so r²SCAN then relaxed the other. Longer repeats and other packings weren't searched, so it needn't be the lowest form, and a real wire might reconstruct or break up. r²SCAN's relaxation has 0.1 eV of smearing, and k-points that span 80 Å or more. With those it also tried a start with parallel moments and one with mixed signs. No moment of 0.1 μB stayed that lowers the cell by 3 meV, so the final runs start with no spin. r²SCAN was also searched again with its final run's settings, from parallel and mixed moments, and the lowest settled state is taken if it's over 3 meV lower, in that method alone and with no further relaxation.", "tests": "Our sums gave free electrons' exact conductance within 1% in one, two and three dimensions, but they can miscount at a node or a small gap, usually upwards, unless the mesh there is very fine. Several metals' bulk conductances are within about 1% of those that a second code, our DFT code, gave by another method, and CoSi's and CuAl2's within 3%. A finer mesh moved most tested bulks' by at most about 1%. In six wires, of Cu, Ru, Mo, NiAl, CoSi and NbAs, a cutoff of 600 eV, 5 Å more vacuum or denser k-points in the self-consistent run moved r²SCAN's conductance by at most 1.3%, its excess energy by 0.2% and its work function by 0.09 eV (2%). Two other settings matter more. ", "lab_check": "The conductance hasn't been checked against measurements. The work functions missed our check, on 24 clean faces of ten elements, in films of 1.5 nm or more, against Derry, Kern and Worth's recommended values (as arXiv:1902.07811 quotes them). On average r²SCAN's were 0.28 eV (5.9%) off, PBEsol's 0.20 eV (4.2%) and RPBE's 0.41 eV (8.7%), mostly too low, where our mark was 5%. Their changes between faces were 38 to 43% off, against a mark of 35%, though about 89% had the right sign.", "results": {"r²SCAN": {"ballistic_conductance_along": {"[010]": {"in_quanta_of_2e2_over_h": 1.99, "per_area_of_the_cross_section_per_fOhm_m2": 0.579, "the_bulk's_per_fOhm_m2": 0.377, "over_the_bulk's": 1.54, "quanta_with_the_chemical_potential_shifted_by_eV": {"-0.2": 2.02, "-0.1": 2.0, "+0.1": 1.6, "+0.2": 1.75}, "conductivity_over_the_bulk's_if_all_states_had_one_lifetime": 0.955}}, "density_of_states_at_the_chemical_potential_per_eV_and_atom_of_the_conductor": 0.512, "the_bulk's_density_of_states": 0.266, "work_function_eV": 4.27, "excess_energy_eV_per_atom": 1.22, "excess_energy_per_nominal_surface_J_m2": 2.08}, "PBEsol": {"lengths_scaled_by": 0.9957, "ballistic_conductance_along": {"[010]": {"in_quanta_of_2e2_over_h": 1.99, "per_area_of_the_cross_section_per_fOhm_m2": 0.586, "the_bulk's_per_fOhm_m2": 0.382, "over_the_bulk's": 1.54, "quanta_with_the_chemical_potential_shifted_by_eV": {"-0.2": 2.01, "-0.1": 2.0, "+0.1": 1.72, "+0.2": 2.44}, "conductivity_over_the_bulk's_if_all_states_had_one_lifetime": 0.967}}, "density_of_states_at_the_chemical_potential_per_eV_and_atom_of_the_conductor": 0.547, "the_bulk's_density_of_states": 0.284, "work_function_eV": 4.34, "excess_energy_eV_per_atom": 1.299, "excess_energy_per_nominal_surface_J_m2": 2.23}, "RPBE": {"lengths_scaled_by": 1.0105, "ballistic_conductance_along": {"[010]": {"in_quanta_of_2e2_over_h": 1.98, "per_area_of_the_cross_section_per_fOhm_m2": 0.566, "the_bulk's_per_fOhm_m2": 0.365, "over_the_bulk's": 1.55, "quanta_with_the_chemical_potential_shifted_by_eV": {"-0.2": 2.02, "-0.1": 2.0, "+0.1": 1.52, "+0.2": 1.86}, "conductivity_over_the_bulk's_if_all_states_had_one_lifetime": 1.04}}, "density_of_states_at_the_chemical_potential_per_eV_and_atom_of_the_conductor": 0.544, "the_bulk's_density_of_states": 0.3, "work_function_eV": 4.18, "excess_energy_eV_per_atom": 0.982, "excess_energy_per_nominal_surface_J_m2": 1.64}, "PBEsol+SOC": {"lengths_scaled_by": 0.9957, "ballistic_conductance_along": {"[010]": {"in_quanta_of_2e2_over_h": 1.99, "per_area_of_the_cross_section_per_fOhm_m2": 0.586, "the_bulk's_per_fOhm_m2": 0.375, "over_the_bulk's": 1.56, "quanta_with_the_chemical_potential_shifted_by_eV": {"-0.2": 2.02, "-0.1": 2.0, "+0.1": 1.74, "+0.2": 2.48}, "conductivity_over_the_bulk's_if_all_states_had_one_lifetime": 1.02}}, "density_of_states_at_the_chemical_potential_per_eV_and_atom_of_the_conductor": 0.553, "the_bulk's_density_of_states": 0.286}}, "agreement_on_the_conductance_per_area": {"[010]": {"range_across_methods_as_percent_of_their_mean": 3, "it_is": "above the bulk's in every method"}}, "inside_the_wire": {"about": "In r²SCAN. The shares of the conductance along [010] weigh each state by its projections on the atoms' spheres, which favour d orbitals.", "a_bond_joins_atoms_of_the_ideal_cut_within_A": 2.89, "percent_of_the_bulk's_bonds_lost": 42, "mean_change_in_a_bond's_length_percent": -2.2, "widest_distance_across_between_nuclei_A": 4.1, "percent_of_atoms_that_lost_a_bond": 100, "percent_of_the_conductance_on_those": 100}, "structure_in_r²SCAN": {"repeat_A": [[3.0909, 0.0, 0.0]], "currents'_directions": {"[010]": [1.0, 0.0, 0.0]}, "atoms_A": [["Si", 0.773, 4.455, 6.267], ["Rh", 0.773, 3.115, 8.342], ["Si", 2.318, 2.295, 6.783], ["Rh", 0.773, 6.248, 7.596], ["Rh", 2.318, 3.506, 4.893], ["Si", 2.318, 4.98, 8.728]]}, "run_times": ["r²SCAN relaxation of a bulk crystal, in VASP, 2 runs (8 atoms): 137 to 360 s each on 16 vCPUs (AMD EPYC).", "r²SCAN bands of a bulk crystal, in VASP (8 atoms): 3,902 s on 32 vCPUs (AMD EPYC).", "PBEsol relaxation of a bulk crystal, in VASP, 2 runs (8 atoms): 53 to 428 s each on 16 vCPUs (AMD EPYC).", "PBEsol bands of a bulk crystal, in VASP (8 atoms): 1,360 s on 32 vCPUs (Intel Xeon).", "RPBE relaxation of a bulk crystal, in VASP, 2 runs (8 atoms): 86 to 319 s each on 16 vCPUs (AMD EPYC).", "RPBE bands of a bulk crystal, in VASP (8 atoms): 1,220 s on 32 vCPUs (AMD EPYC).", "PBEsol bands with spin–orbit coupling of a bulk crystal, in VASP (8 atoms): 7,324 s on 32 vCPUs (Intel Xeon).", "PBEsol relaxation of a wire, in VASP, 2 runs (6 atoms): 106 to 148 s each on 16 vCPUs (AMD EPYC).", "r²SCAN relaxation of a wire, in VASP (6 atoms): 190 s on 16 vCPUs (AMD EPYC).", "r²SCAN single point of a wire, in VASP, 4 runs (6 atoms): 213 to 351 s each on 16 vCPUs (AMD EPYC).", "r²SCAN bands of a wire, in VASP (6 atoms): 539 s on 16 vCPUs (AMD EPYC).", "r²SCAN single point of a bulk crystal, in VASP (8 atoms): 422 s on 16 vCPUs (AMD EPYC).", "PBEsol bands of a wire, in VASP (6 atoms): 200 s on 16 vCPUs (AMD EPYC).", "PBEsol single point of a bulk crystal, in VASP (8 atoms): 179 s on 16 vCPUs (AMD EPYC).", "RPBE bands of a wire, in VASP (6 atoms): 138 s on 16 vCPUs (AMD EPYC).", "RPBE single point of a bulk crystal, in VASP (8 atoms): 186 s on 16 vCPUs (AMD EPYC).", "PBEsol bands with spin–orbit coupling of a wire, in VASP (6 atoms): 877 s on 16 vCPUs (AMD EPYC)."]}